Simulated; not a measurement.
{"series": "XPS lines: the O vacancy in a stack of SiO₂ on the polar faces of 4H-SiC, by its depth at interface 2, the C face, (000-1), of 4H-SiC under SiO₂", "what_changes": "its depth. The atom with the hole differs too, as each member says", "about": "These values are gathered from the members' own records, and the series may have further members that aren't given here. A pair of members is compared in the methods that have both. The methods disagree on it if two put it in opposite orders, each by more than any stated margin, and it's otherwise too close to tell if one is within that margin. Signs are counted likewise. A percentage is null where the mean size is within the margin. Agreement between methods doesn't show that they're right.", "quantities": [{"quantity": "the change that the defect makes in an atom's O 1s binding energy, in eV, with the defect in charge 0", "methods_and_checks": ["XPS binding energies by ΔSCF in VASP 6.6.1, with plane waves to 420 eV and PAW potentials, in the screened hybrid HSE06, the meta-GGA r²SCAN and the GGA PBEsol, each self-consistent. A binding energy is the total energy with one core electron taken from one atom, less the ground state's, with the atoms held. The valence electrons relax about the hole. The hole is spherical and has no spin, and the other core electrons are frozen, so there are no multiplets, spin–orbit splittings, satellites or widths. The structures were relaxed beforehand in our DFT code's HSE06. The runs have the one k-point (¼, ¼, ¼). The electron leaves the cell, and the hole's periodic images are removed by this study's own solution of Komsa and Pasquarello's model, with the layers' calculated optical permittivities. That leaves a lone hole at its nearest interface, with the thick layer on each side going on for ever, and with any layer of under 8.5 Å between them as it is. No layer has free carriers. The defect has the lowest form that a search found near its site, from starts that were built by rule or proposed by learned potentials. It's named as it was built, and its bonds show what it became. Only a few of the added and near atoms have a hole. Most near ones were picked for a bond to an added atom or for the largest change of their potential in our DFT code, so they aren't typical. Each charge has the spin that a search for lower electronic states found in our DFT code, and keeps it with the hole. Of the charges that stayed at the defect, those given are up to three that HSE06 has lowest as the Fermi level crosses the gap of 4H-SiC, with the one at its top, and the neutral one of a bare O vacancy. None under −4 was tried, and those over +4 only for some impurities and added protons. The defect's own images are removed by that model too, with static permittivities, and its cell is lined up with the clean stack at the far atoms. Each binding energy is calculated as a difference from the same line in a gas, and put on an absolute scale by the measured O 1s at 539.9 eV in H₂O (as given in Huang, J. Chem. Theory Comput., 20, 7990, 2024). A shift uses no measured value. The valence edge of 4H-SiC is its bulk's, at the layer's middle in the clean stack, in each functional's own bands, and a crystal's includes spin–orbit coupling. Its distance from this cell's last filled level is our DFT code's, with r²SCAN's for PBEsol. A measurement from the Fermi level is higher by that level's height over the edge. Against measurements, this study's HSE06 values (r²SCAN's at metals) were off on average by 0.32 eV (28.4%) in 55 shifts of atoms at interfaces or defects (with the right sign in 50 of the 51 of 0.3 eV or more), 0.33 eV (12.1%) in 16 shifts between layers (with the right sign in 16 of the 16 of 0.3 eV or more) and 0.42 eV (42% of a typical shift of 1 eV) in 38 lines counted from another element's or from a metal's Fermi level. Our marks are 25% with nine right signs in ten for each of the first two groups, and 0.5 eV for the third. By those, the first misses. Without GeO₂'s values, whose miss led us to change Ge's PAW file, the first group was 0.29 eV (26.6%) off, and the first misses. 49 more measured values have no calculated one. A measured peak's assignment to a bonding is itself often inferred, and some were measured on another shell, as Ga's and Ge's 3d. Of the shifts in the first two groups, O's 12 were 0.50 eV (32.1%) off. As a test of the frozen core, HSE06's shifts between gas molecules were set against all-electron ΔSCF in PySCF: O 1s was, on average over 15 shifts, 0.02 eV (1%) off. Each value is one atom's, in one small model, and atoms of one bonding differ by a few tenths of an eV in a glass. The core is frozen but for the hole."], "members": [{"member": "a vacancy of O (built at O223), 4.3 Å into the amorphous SiO₂ from interface 2: O246, 2.6 Å from the defect's centre, with bonds to two Si", "HSE06": 0.15, "r²SCAN": 0.14, "PBEsol": 0.13}, {"member": "a vacancy of O (built at O240), 3.8 Å into the amorphous SiO₂ from interface 2: O190, 4.8 Å from the defect's centre, with bonds to one H and one Si", "HSE06": 0.13, "r²SCAN": 0.13, "PBEsol": 0.13}, {"member": "a vacancy of O (built at O275), 2.5 Å into the amorphous SiO₂ from interface 2: O270, 4.7 Å from the defect's centre, with bonds to two Si", "HSE06": -0.04, "r²SCAN": -0.04, "PBEsol": -0.04}, {"member": "a vacancy of O (built at O262), 1.7 Å into the amorphous SiO₂ from interface 2: O258, 5.1 Å from the defect's centre, with bonds to one C and one Si", "HSE06": -0.01, "r²SCAN": -0.01, "PBEsol": -0.01}], "agreement": {"margin": 0.1, "all methods": {"on_each_member's_sign": {"agree": 2, "disagree": 0, "too_close_to_tell": 2}, "on_each_pair's_order": {"agree": 4, "disagree": 0, "too_close_to_tell": 2}}, "r²SCAN against HSE06": {"on_each_member's_sign": {"agree": 2, "disagree": 0, "too_close_to_tell": 2}, "on_each_pair's_order": {"agree": 4, "disagree": 0, "too_close_to_tell": 2}, "mean_difference": -0.0025, "mean_absolute_difference_as_percent_of_the_mean_size": null, "mean_absolute_difference_in_changes_between_members_as_percent_of_their_mean_size": 4.2}, "PBEsol against HSE06": {"on_each_member's_sign": {"agree": 2, "disagree": 0, "too_close_to_tell": 2}, "on_each_pair's_order": {"agree": 4, "disagree": 0, "too_close_to_tell": 2}, "mean_difference": -0.005, "mean_absolute_difference_as_percent_of_the_mean_size": null, "mean_absolute_difference_in_changes_between_members_as_percent_of_their_mean_size": 8.5}}}, {"quantity": "the change that the defect makes in an atom's Si 2p binding energy, in eV, with the defect in charge 0", "methods_and_checks": ["XPS binding energies by ΔSCF in VASP 6.6.1, with plane waves to 420 eV and PAW potentials, in the screened hybrid HSE06, the meta-GGA r²SCAN and the GGA PBEsol, each self-consistent. A binding energy is the total energy with one core electron taken from one atom, less the ground state's, with the atoms held. The valence electrons relax about the hole. The hole is spherical and has no spin, and the other core electrons are frozen, so there are no multiplets, spin–orbit splittings, satellites or widths. The structures were relaxed beforehand in our DFT code's HSE06. The runs have the one k-point (¼, ¼, ¼). The electron leaves the cell, and the hole's periodic images are removed by this study's own solution of Komsa and Pasquarello's model, with the layers' calculated optical permittivities. That leaves a lone hole at its nearest interface, with the thick layer on each side going on for ever, and with any layer of under 8.5 Å between them as it is. No layer has free carriers. The defect has the lowest form that a search found near its site, from starts that were built by rule or proposed by learned potentials. It's named as it was built, and its bonds show what it became. Only a few of the added and near atoms have a hole. Most near ones were picked for a bond to an added atom or for the largest change of their potential in our DFT code, so they aren't typical. Each charge has the spin that a search for lower electronic states found in our DFT code, and keeps it with the hole. Of the charges that stayed at the defect, those given are up to three that HSE06 has lowest as the Fermi level crosses the gap of 4H-SiC, with the one at its top, and the neutral one of a bare O vacancy. None under −4 was tried, and those over +4 only for some impurities and added protons. The defect's own images are removed by that model too, with static permittivities, and its cell is lined up with the clean stack at the far atoms. Each binding energy is calculated as a difference from the same line in a gas, and put on an absolute scale by the measured Si 2p at 107.3 eV in SiH₄ (as given in Ozaki, arXiv:1607.05544, 2016). A shift uses no measured value. The valence edge of 4H-SiC is its bulk's, at the layer's middle in the clean stack, in each functional's own bands, and a crystal's includes spin–orbit coupling. Its distance from this cell's last filled level is our DFT code's, with r²SCAN's for PBEsol. A measurement from the Fermi level is higher by that level's height over the edge. Against measurements, this study's HSE06 values (r²SCAN's at metals) were off on average by 0.32 eV (28.4%) in 55 shifts of atoms at interfaces or defects (with the right sign in 50 of the 51 of 0.3 eV or more), 0.33 eV (12.1%) in 16 shifts between layers (with the right sign in 16 of the 16 of 0.3 eV or more) and 0.42 eV (42% of a typical shift of 1 eV) in 38 lines counted from another element's or from a metal's Fermi level. Our marks are 25% with nine right signs in ten for each of the first two groups, and 0.5 eV for the third. By those, the first misses. Without GeO₂'s values, whose miss led us to change Ge's PAW file, the first group was 0.29 eV (26.6%) off, and the first misses. 49 more measured values have no calculated one. A measured peak's assignment to a bonding is itself often inferred, and some were measured on another shell, as Ga's and Ge's 3d. Of the shifts in the first two groups, Si's 36 were 0.20 eV (10.8%) off. As a test of the frozen core, HSE06's shifts between gas molecules were set against all-electron ΔSCF in PySCF: Si 2p was, on average over 5 shifts, 0.26 eV (12%) too large. Each value is one atom's, in one small model, and atoms of one bonding differ by a few tenths of an eV in a glass. The core is frozen but for the hole."], "members": [{"member": "a vacancy of O (built at O223), 4.3 Å into the amorphous SiO₂ from interface 2: Si192, 1.3 Å from the defect's centre, with bonds to three O and one Si", "HSE06": -0.61, "r²SCAN": -0.67, "PBEsol": -0.58}, {"member": "a vacancy of O (built at O223), 4.3 Å into the amorphous SiO₂ from interface 2: Si216, 1.3 Å from the defect's centre, with bonds to three O and one Si", "HSE06": -0.72, "r²SCAN": -0.77, "PBEsol": -0.67}, {"member": "a vacancy of O (built at O240), 3.8 Å into the amorphous SiO₂ from interface 2: Si192, 1.4 Å from the defect's centre, with bonds to three O", "HSE06": -0.75, "r²SCAN": -0.8, "PBEsol": -0.71}, {"member": "a vacancy of O (built at O240), 3.8 Å into the amorphous SiO₂ from interface 2: Si210, 1.4 Å from the defect's centre, with bonds to three O", "HSE06": -0.65, "r²SCAN": -0.71, "PBEsol": -0.6}, {"member": "a vacancy of O (built at O275), 2.5 Å into the amorphous SiO₂ from interface 2: Si195, 1.4 Å from the defect's centre, with bonds to two O, one C and one Si", "HSE06": -0.4, "r²SCAN": -0.46, "PBEsol": -0.37}, {"member": "a vacancy of O (built at O275), 2.5 Å into the amorphous SiO₂ from interface 2: Si212, 1.3 Å from the defect's centre, with bonds to three O and one Si", "HSE06": -0.85, "r²SCAN": -0.9, "PBEsol": -0.81}, {"member": "a vacancy of O (built at O262), 1.7 Å into the amorphous SiO₂ from interface 2: Si196, 1.5 Å from the defect's centre, with bonds to two O and one C", "HSE06": -0.89, "r²SCAN": -0.95, "PBEsol": -0.85}, {"member": "a vacancy of O (built at O262), 1.7 Å into the amorphous SiO₂ from interface 2: Si204, 1.5 Å from the defect's centre, with bonds to two O and one C", "HSE06": -0.7, "r²SCAN": -0.78, "PBEsol": -0.7}, {"member": "a vacancy of O (built at O256), 0.7 Å into the amorphous SiO₂ from interface 2: Si20, 2.8 Å from the defect's centre, with bonds to four C", "HSE06": 0.39, "r²SCAN": 0.38, "PBEsol": 0.37}, {"member": "a vacancy of O (built at O256), 0.7 Å into the amorphous SiO₂ from interface 2: Si214, 1.2 Å from the defect's centre, with bonds to three O and one C", "HSE06": -0.29, "r²SCAN": -0.33, "PBEsol": -0.3}], "agreement": {"margin": 0.1, "all methods": {"on_each_member's_sign": {"agree": 10, "disagree": 0}, "on_each_pair's_order": {"agree": 33, "disagree": 0, "too_close_to_tell": 12}}, "r²SCAN against HSE06": {"on_each_member's_sign": {"agree": 10, "disagree": 0}, "on_each_pair's_order": {"agree": 34, "disagree": 0, "too_close_to_tell": 11}, "mean_difference": -0.052, "mean_absolute_difference_as_percent_of_the_mean_size": 8.3, "mean_absolute_difference_in_changes_between_members_as_percent_of_their_mean_size": 4.9}, "PBEsol against HSE06": {"on_each_member's_sign": {"agree": 10, "disagree": 0}, "on_each_pair's_order": {"agree": 33, "disagree": 0, "too_close_to_tell": 12}, "mean_difference": 0.025, "mean_absolute_difference_as_percent_of_the_mean_size": 5.0, "mean_absolute_difference_in_changes_between_members_as_percent_of_their_mean_size": 7.3}}}, {"quantity": "the change that the defect makes in an atom's O 1s binding energy, in eV, with the defect in charge +2", "methods_and_checks": ["XPS binding energies by ΔSCF in VASP 6.6.1, with plane waves to 420 eV and PAW potentials, in the screened hybrid HSE06, the meta-GGA r²SCAN and the GGA PBEsol, each self-consistent. A binding energy is the total energy with one core electron taken from one atom, less the ground state's, with the atoms held. The valence electrons relax about the hole. The hole is spherical and has no spin, and the other core electrons are frozen, so there are no multiplets, spin–orbit splittings, satellites or widths. The structures were relaxed beforehand in our DFT code's HSE06. The runs have the one k-point (¼, ¼, ¼). The electron leaves the cell, and the hole's periodic images are removed by this study's own solution of Komsa and Pasquarello's model, with the layers' calculated optical permittivities. That leaves a lone hole at its nearest interface, with the thick layer on each side going on for ever, and with any layer of under 8.5 Å between them as it is. No layer has free carriers. The defect has the lowest form that a search found near its site, from starts that were built by rule or proposed by learned potentials. It's named as it was built, and its bonds show what it became. Only a few of the added and near atoms have a hole. Most near ones were picked for a bond to an added atom or for the largest change of their potential in our DFT code, so they aren't typical. Each charge has the spin that a search for lower electronic states found in our DFT code, and keeps it with the hole. Of the charges that stayed at the defect, those given are up to three that HSE06 has lowest as the Fermi level crosses the gap of 4H-SiC, with the one at its top, and the neutral one of a bare O vacancy. None under −4 was tried, and those over +4 only for some impurities and added protons. The defect's own images are removed by that model too, with static permittivities, and its cell is lined up with the clean stack at the far atoms. Each binding energy is calculated as a difference from the same line in a gas, and put on an absolute scale by the measured O 1s at 539.9 eV in H₂O (as given in Huang, J. Chem. Theory Comput., 20, 7990, 2024). A shift uses no measured value. The valence edge of 4H-SiC is its bulk's, at the layer's middle in the clean stack, in each functional's own bands, and a crystal's includes spin–orbit coupling. Its distance from this cell's last filled level is our DFT code's, with r²SCAN's for PBEsol. A measurement from the Fermi level is higher by that level's height over the edge. Against measurements, this study's HSE06 values (r²SCAN's at metals) were off on average by 0.32 eV (28.4%) in 55 shifts of atoms at interfaces or defects (with the right sign in 50 of the 51 of 0.3 eV or more), 0.33 eV (12.1%) in 16 shifts between layers (with the right sign in 16 of the 16 of 0.3 eV or more) and 0.42 eV (42% of a typical shift of 1 eV) in 38 lines counted from another element's or from a metal's Fermi level. Our marks are 25% with nine right signs in ten for each of the first two groups, and 0.5 eV for the third. By those, the first misses. Without GeO₂'s values, whose miss led us to change Ge's PAW file, the first group was 0.29 eV (26.6%) off, and the first misses. 49 more measured values have no calculated one. A measured peak's assignment to a bonding is itself often inferred, and some were measured on another shell, as Ga's and Ge's 3d. Of the shifts in the first two groups, O's 12 were 0.50 eV (32.1%) off. As a test of the frozen core, HSE06's shifts between gas molecules were set against all-electron ΔSCF in PySCF: O 1s was, on average over 15 shifts, 0.02 eV (1%) off. Each value is one atom's, in one small model, and atoms of one bonding differ by a few tenths of an eV in a glass. The core is frozen but for the hole."], "members": [{"member": "a vacancy of O (built at O240), 3.8 Å into the amorphous SiO₂ from interface 2: O190, 4.2 Å from the defect's centre, with bonds to two Si and one H", "note": "With the defect in charge +2, Si210 lies 1.6 Å from its own site in the clean stack. Going by the potential at this atom in our DFT code's HSE06, a cell of twice the area would add +0.11 eV to its line.", "HSE06": 4.36, "r²SCAN": 4.31, "PBEsol": 4.17}, {"member": "a vacancy of O (built at O275), 2.5 Å into the amorphous SiO₂ from interface 2: O270, 4.7 Å from the defect's centre, with bonds to three Si", "note": "With the defect in charge +2, Si212 lies 1.4 Å from its own site in the clean stack. Going by the potential at this atom in our DFT code's HSE06, a cell of twice the area would add +0.14 eV to its line.", "HSE06": 3.04, "r²SCAN": 2.99, "PBEsol": 2.84}, {"member": "a vacancy of O (built at O262), 1.7 Å into the amorphous SiO₂ from interface 2: O258, 4.1 Å from the defect's centre, with bonds to one C and one Si", "HSE06": 0.97, "r²SCAN": 0.94, "PBEsol": 0.87}], "agreement": {"margin": 0.1, "all methods": {"on_each_member's_sign": {"agree": 3, "disagree": 0}, "on_each_pair's_order": {"agree": 3, "disagree": 0}}, "r²SCAN against HSE06": {"on_each_member's_sign": {"agree": 3, "disagree": 0}, "on_each_pair's_order": {"agree": 3, "disagree": 0}, "mean_difference": -0.0433, "mean_absolute_difference_as_percent_of_the_mean_size": 1.6, "mean_absolute_difference_in_changes_between_members_as_percent_of_their_mean_size": 0.6}, "PBEsol against HSE06": {"on_each_member's_sign": {"agree": 3, "disagree": 0}, "on_each_pair's_order": {"agree": 3, "disagree": 0}, "mean_difference": -0.163, "mean_absolute_difference_as_percent_of_the_mean_size": 5.9, "mean_absolute_difference_in_changes_between_members_as_percent_of_their_mean_size": 2.9}}}, {"quantity": "the change that the defect makes in an atom's Si 2p binding energy, in eV, with the defect in charge +2", "methods_and_checks": ["XPS binding energies by ΔSCF in VASP 6.6.1, with plane waves to 420 eV and PAW potentials, in the screened hybrid HSE06, the meta-GGA r²SCAN and the GGA PBEsol, each self-consistent. A binding energy is the total energy with one core electron taken from one atom, less the ground state's, with the atoms held. The valence electrons relax about the hole. The hole is spherical and has no spin, and the other core electrons are frozen, so there are no multiplets, spin–orbit splittings, satellites or widths. The structures were relaxed beforehand in our DFT code's HSE06. The runs have the one k-point (¼, ¼, ¼). The electron leaves the cell, and the hole's periodic images are removed by this study's own solution of Komsa and Pasquarello's model, with the layers' calculated optical permittivities. That leaves a lone hole at its nearest interface, with the thick layer on each side going on for ever, and with any layer of under 8.5 Å between them as it is. No layer has free carriers. The defect has the lowest form that a search found near its site, from starts that were built by rule or proposed by learned potentials. It's named as it was built, and its bonds show what it became. Only a few of the added and near atoms have a hole. Most near ones were picked for a bond to an added atom or for the largest change of their potential in our DFT code, so they aren't typical. Each charge has the spin that a search for lower electronic states found in our DFT code, and keeps it with the hole. Of the charges that stayed at the defect, those given are up to three that HSE06 has lowest as the Fermi level crosses the gap of 4H-SiC, with the one at its top, and the neutral one of a bare O vacancy. None under −4 was tried, and those over +4 only for some impurities and added protons. The defect's own images are removed by that model too, with static permittivities, and its cell is lined up with the clean stack at the far atoms. Each binding energy is calculated as a difference from the same line in a gas, and put on an absolute scale by the measured Si 2p at 107.3 eV in SiH₄ (as given in Ozaki, arXiv:1607.05544, 2016). A shift uses no measured value. The valence edge of 4H-SiC is its bulk's, at the layer's middle in the clean stack, in each functional's own bands, and a crystal's includes spin–orbit coupling. Its distance from this cell's last filled level is our DFT code's, with r²SCAN's for PBEsol. A measurement from the Fermi level is higher by that level's height over the edge. Against measurements, this study's HSE06 values (r²SCAN's at metals) were off on average by 0.32 eV (28.4%) in 55 shifts of atoms at interfaces or defects (with the right sign in 50 of the 51 of 0.3 eV or more), 0.33 eV (12.1%) in 16 shifts between layers (with the right sign in 16 of the 16 of 0.3 eV or more) and 0.42 eV (42% of a typical shift of 1 eV) in 38 lines counted from another element's or from a metal's Fermi level. Our marks are 25% with nine right signs in ten for each of the first two groups, and 0.5 eV for the third. By those, the first misses. Without GeO₂'s values, whose miss led us to change Ge's PAW file, the first group was 0.29 eV (26.6%) off, and the first misses. 49 more measured values have no calculated one. A measured peak's assignment to a bonding is itself often inferred, and some were measured on another shell, as Ga's and Ge's 3d. Of the shifts in the first two groups, Si's 36 were 0.20 eV (10.8%) off. As a test of the frozen core, HSE06's shifts between gas molecules were set against all-electron ΔSCF in PySCF: Si 2p was, on average over 5 shifts, 0.26 eV (12%) too large. Each value is one atom's, in one small model, and atoms of one bonding differ by a few tenths of an eV in a glass. The core is frozen but for the hole."], "members": [{"member": "a vacancy of O (built at O240), 3.8 Å into the amorphous SiO₂ from interface 2: Si192, 2.6 Å from the defect's centre, with bonds to four O", "note": "With the defect in charge +2, Si210 lies 1.6 Å from its own site in the clean stack. Going by the potential at this atom in our DFT code's HSE06, a cell of twice the area would add +0.10 eV to its line.", "HSE06": 1.96, "r²SCAN": 1.91, "PBEsol": 1.82}, {"member": "a vacancy of O (built at O240), 3.8 Å into the amorphous SiO₂ from interface 2: Si210, 3.2 Å from the defect's centre, with bonds to four O", "note": "With the defect in charge +2, Si210 lies 1.6 Å from its own site in the clean stack.", "HSE06": 1.82, "r²SCAN": 1.69, "PBEsol": 1.56}, {"member": "a vacancy of O (built at O275), 2.5 Å into the amorphous SiO₂ from interface 2: Si212, 3.0 Å from the defect's centre, with bonds to four O", "note": "With the defect in charge +2, Si212 lies 1.4 Å from its own site in the clean stack. Going by the potential at this atom in our DFT code's HSE06, a cell of twice the area would add +0.11 eV to its line.", "HSE06": 2.12, "r²SCAN": 2.06, "PBEsol": 1.97}, {"member": "a vacancy of O (built at O262), 1.7 Å into the amorphous SiO₂ from interface 2: Si204, 2.6 Å from the defect's centre, with bonds to three O and one C", "HSE06": 0.61, "r²SCAN": 0.58, "PBEsol": 0.52}], "agreement": {"margin": 0.1, "all methods": {"on_each_member's_sign": {"agree": 4, "disagree": 0}, "on_each_pair's_order": {"agree": 6, "disagree": 0}}, "r²SCAN against HSE06": {"on_each_member's_sign": {"agree": 4, "disagree": 0}, "on_each_pair's_order": {"agree": 6, "disagree": 0}, "mean_difference": -0.0675, "mean_absolute_difference_as_percent_of_the_mean_size": 4.1, "mean_absolute_difference_in_changes_between_members_as_percent_of_their_mean_size": 6.6}, "PBEsol against HSE06": {"on_each_member's_sign": {"agree": 4, "disagree": 0}, "on_each_pair's_order": {"agree": 6, "disagree": 0}, "mean_difference": -0.16, "mean_absolute_difference_as_percent_of_the_mean_size": 9.8, "mean_absolute_difference_in_changes_between_members_as_percent_of_their_mean_size": 11.1}}}]}